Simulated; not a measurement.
{"formula": "GaSb", "space_group": "F-43m", "property": "band gap's change with temperature", "method": {"name": "the non-adiabatic theory of Allen, Heine and Cardona, with r²SCAN's electrons and harmonic phonons from displaced atoms in a supercell, and a learned potential's thermal expansion", "program": "VASP 6.6.1, with our DFT code for the Born charges, the electronic permittivity and the expansion's effect on the gap; UPET 0.3.1 for the learned potentials; phonopy 4.13.0 to test the phonons; and our own scripts for the force constants, the longest polar waves, Fröhlich's estimate and the expansion", "known_error": "In our tests on tetrahedral group IV, III–V and II–VI semiconductors, 12 slopes near 300 K were typically 12% off measurement, mostly too gentle, and 15 zero-point shifts 40% off (most against the values in Miglio et al., arXiv:2011.12765), mostly too large in size, but other crystals may err far more: in LiH the method missed nearly all of the gap's measured fall from 0 to 300 K."}, "notes": ["Each shift, and each change of the cell, is from the static crystal, whose atoms are at rest. A band edge's shift is positive upward in energy. The edges' wave vectors are the ground state's, and a real or warm crystal may order its valleys otherwise. Excitons, spin–orbit coupling and the phonons' anharmonicity are left out.", "The thermal expansion is by the quasi-harmonic approximation to first order, in the learned potential PET-OMAD, on a structure that the potential relaxed and DFT didn't. Its strains are put on the cell that is given, and DFT gives their effect on the gap.", "Such potentials' expansions are typically 10 to 20% off measurement, and sometimes far more.", "The phonons were calculated in one supercell, of 54 atoms and with one wave vector for its electrons, and interpolated to a mesh of 26×26×26, with a correction for longer polar waves.", "With Sb, spin–orbit coupling can change an edge and its shift.", "The vibrations are calculated without rVV10, in the cell that was relaxed with it.", "Fröhlich's binding, αħω, is what the field of the polar phonons alone would give a carrier at its band edge, and is only for comparison. Its mass is the square of the mean of √m over directions and over the edge's bands, a polar phonon's energy from the edge.", "The gap at 300 K is the ground state's gap without spin–orbit coupling plus the shift, so it has that gap's error.", "The remaining notes are on the crystal's structure and ground state.", "Without spin–orbit coupling, a narrow gap in r²SCAN+rVV10 of a compound of Sb, Te, Hg or Tl can be too wide as well as too narrow.", "With spin–orbit coupling a gap in r²SCAN+rVV10 is usually too narrow, so it needn't be nearer the real one than the gap without."], "structure": {"cell": {"a": 6.104}, "sites": [["Ga", "4a", 0, 0, 0], ["Sb", "4c", 0.25, 0.25, 0.25]], "relaxed_in": "r²SCAN+rVV10", "starting_structure": "a calculated one from the Materials Project"}, "values": {"slope_at_300_K_meV_per_K": -0.33, "zero_point_shift_meV": -45, "shift_at_300_K_meV": -114, "change_from_0_to_300_K_meV": -69, "band_gap_at_300_K_in_r²SCAN+rVV10_eV": 0.4, "by_vibrations_at_a_fixed_lattice": {"slope_at_300_K_meV_per_K": -0.19, "zero_point_shift_meV": -19, "shift_at_300_K_meV": -63}, "by_thermal_expansion": {"slope_at_300_K_meV_per_K": -0.14, "zero_point_shift_meV": -27, "shift_at_300_K_meV": -51}, "valence_edge_at_a_fixed_lattice": {"at": "Γ", "slope_at_300_K_meV_per_K": 0.12, "zero_point_shift_meV": 13, "shift_at_300_K_meV": 42}, "conduction_edge_at_a_fixed_lattice": {"at": "Γ", "slope_at_300_K_meV_per_K": -0.07, "zero_point_shift_meV": -5, "shift_at_300_K_meV": -22}, "frohlich_coupling": {"hole": 0.049, "electron": 0.016}, "frohlich_binding_meV": {"hole": 1, "electron": 0.5}, "frohlich_mass_m_e": {"hole": 0.26, "electron": 0.028}, "mean_electronic_permittivity": 15.2, "mean_static_permittivity": 16.3, "mean_polar_phonon_meV": 29, "mean_phonon_meV": 18, "rms_displacement_along_one_axis_pm": {"Ga": {"0 K": 4.5, "300 K": 10.7}, "Sb": {"0 K": 3.9, "300 K": 9.9}}, "volume_change_in_a_learned_potential_percent": {"0 K": 0.35, "300 K": 0.67}}, "measured": ["The measured band gap is 0.812 eV, extrapolated to 0 K, by photoluminescence, on a bulk sample, taken here to be of the form with space group F-43m (quoted by Liu et al., arXiv:cond-mat/0204296, 2002).", "A measured gap includes the effects of vibrations and of spin–orbit coupling, which usually narrow it, and an optical one is lower again by the exciton's binding. Where the gap is indirect, a value that isn't said to be direct or indirect may be the lowest direct gap.", "Measured: band gap 0.68 eV (zinc-blende, direct).", "Measured: band gap 0.73 eV (zincblende, 300 K).", "Measured: band gap 0.81 eV (zincblende, 4 K).", "Measured: electronic permittivity 14.4 (optical dielectric constant).", "Measured: electronic permittivity 14.4 (table mostly at 300 K).", "Measured: static permittivity 15.69 (cubic, 298 K).", "Measured: static permittivity 15.7 (300 K).", "Measured: static permittivity 15 (zincblende)."], "ground_state": {"method": "r²SCAN+rVV10", "program": "our DFT code", "energy_above_hull_meV_per_atom": 0, "band_gap_eV": 0.51, "band_gap_with_spin_orbit_eV": 0.3, "magnetic_order": "none"}, "notes_on_the_results": {"notes": ["A second learned potential, PET-MAD, gives its own expansion, likewise of a structure that it relaxed, which moves the gap by −28 meV at 0 K and −62 meV at 300 K, with a slope of −0.177 meV/K.", "Halving that mesh moves the shifts at 0 and 300 K by 2 and 1 meV, and the slope by 0.00 meV/K.", "In VASP's runs for the vibrations, the gap between the wave vectors of the ground state's edges is 0.50 eV before any shift."]}, "run_times": {"this_property": ["Our DFT code, r²SCAN single point (2 atoms, 9×9×9 k-mesh): 3 s on 4 vCPUs (Intel Xeon).", "Our DFT code, r²SCAN DFPT permittivity and Born charges with their ground state (2 atoms, 9×9×9 k-mesh, 12×12×12 k-mesh for the field's response in a reduced basis): 2.2 min on 4 vCPUs (Intel Xeon).", "The learned potential PET-OMAD, relaxation, and quasi-harmonic phonons in supercells (2-atom unit cell): 25 s on 4 vCPUs (AMD EPYC).", "Our DFT code, r²SCAN+rVV10 single point, 7 runs (2 atoms, 9×9×9 k-mesh): 3 to 12 s each on 4 vCPUs (Intel Xeon), summing to 36 s.", "Our DFT code, r²SCAN+rVV10 single point with band energies, 9 runs (2 atoms, 7×7×7 k-mesh): from 2 s to 7 s (both of those: bands at 32 k-points) on 4 vCPUs (Intel Xeon), summing to 31 s.", "The learned potential PET-MAD, relaxation, and quasi-harmonic phonons in supercells (2-atom unit cell): 36 s on 4 vCPUs (AMD EPYC)."]}}